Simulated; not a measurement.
{"film": "amorphous In–W oxide (In:W = 14:1)", "defect": "a proton", "series": "Protons in whole cells of amorphous oxides, from film to film", "method": "Plane-wave PAW DFT in our DFT code, at the one k-point (¼, ¼, ¼) and at the film's own fixed lattice. r²SCAN found the structures, with the middle of a smooth cutoff at 330 eV in the searches and then at 540 eV. HSE06, DD-PBE0 and HISS are single points at those structures, at 510 eV. DD-PBE0 has 1/ε∞ = 0.24 of exact exchange, by the film's calculated ε∞, and HISS is a double range-separated hybrid. An even number of electrons was relaxed without spin, and then tested for a lower magnetic state in r²SCAN, but in the hybrids' single points only where W has about a fifth or more of r²SCAN's highest filled level. \"HSE06, relaxed\" has each structure converged again in HSE06. The search alone was at the k-point (½, ½, ½). A site is named by the metals about its O in the perfect film. The proton was relaxed from three starts on every O, and from more on the lower ones, with no anneal of the film. The hydride was relaxed in holes throughout the cell, and again about the lowest. No search was made for single electrons on one or two W ions, which r²SCAN may not hold. A minimum or a hop wasn't kept if its atoms that move over 0.5 Å are 20 or more, and form a chain across the cell, and so join their own images. A glass can relax for good when it's disturbed. So at low or limiting minima the defect was undone and the film relaxed, and any gain of over 0.05 eV was added back there, and at each minimum that is nearer to that film than to the first. That test can miss a gain, so a low site may still owe some of its depth to one. It can also find a gain that a form hadn't taken, which puts that form too high. At −1, H was also searched throughout the cell as a hydroxyl beside two electrons that metals trap, mostly by drawing two metals together as the O between them made way, or by making room for a lone pair on any Sn, Sb or Ge. That search was at (¼, ¼, ¼), and passed over any form whose undoing left the glass itself lower. Each such form has its own correction for images. It had no hops, so how fast it arises is unknown. Hops between those minima were then tried in rounds, the likeliest to carry the flow first, by nudged elastic bands or from guessed saddles, and each saddle was converged and relaxed down both sides. It gets the lesser of their gains, and lies no lower than either. A converged elastic band also joins its own ends, at its top, and a low one that failed to was run longer, with twice the images. A band can step over a narrow saddle or a gain, or pass through a minimum or a hop that spans the cell, and so may join its ends too low. The search paired only minima whose O lie within 3.5 Å in the perfect film, and tried at most two hops between two O. But the film can shift two O together, so a last stage also allowed pairs whose O lie further apart, and any hop that was guessed to be low. It tried those that were likely to lower the way across, in up to six rounds. The long-range barrier is the top of the lowest way that was found from a site to its own periodic image, over the cell's lowest site, without the zero-point energy. The diffusivity D is that of one defect in equilibrium on the whole periodic network, as the mean of three axes. The search aims at the lowest way in any direction, so D is often that of one channel, which repeats from cell to cell. Rates are from harmonic transition-state theory with quantum modes and no thermal expansion, times Skodje and Truhlar's tunnelling factor for a parabolic barrier. A prefactor is one saddle's rate divided by exp(−barrier/kT), so it includes the zero-point energy, which the barrier leaves out. Every method's rate has r²SCAN's prefactor, in which any other mode within 15 cm⁻¹ of zero counts as 15. The modes are the whole cell's, at the search's settings. A site's share of the time includes its vibrations' free energy, and a rate from the lowest site counts only for that site's share. Only the sites and saddles that matter most were converged at 540 eV, and have their own hybrids and modes. The rest keep the search's energies, moved as those moved on average, though a hybrid can reorder them by a few tenths of an eV. A step's free energy is never taken as lower than that of either end. Where unconverged minima more than halved D in that way, the weightiest were converged too. A missed hop would make D too low, and a missed deeper site too high. A real film also has rarer and deeper sites than one cell, and other defects that trap, so fewer defects should move more slowly there. A formation energy has the Fermi level at the same method's conduction edge, with the atoms at rest, counts O from ½O₂ and H from ½H₂, and has Kumagai and Oba's correction for a charge's images, as the mean over the cell's converged structures at that charge. The level is the Fermi level at which the lowest forms that were found at the two charges tie, wherever they lie in the cell. It's counted from that edge, so one in the gap is negative. D at the edge is for the Fermi level at the conduction edge, if the proton freely becomes the cell's lowest hydride or, where that was searched, its lowest hydroxyl beside two trapped electrons, which are assumed not to move. It counts H's own three modes in each. A hydride can in fact hop, which may raise it by several decades where the (+1/−1) level is in the gap, while a lower form at −1 would lower it. A metal counts as bonded to O and to H within 2.65 and 2.45 Å for In and 2.55 and 2.25 Å for W. A bond to O is broken or made if it passes that by 0.15 Å on both sides. Each quantity is over those cells that have it. In 1 of the cells a low site came from another search, and is taken to be in equilibrium with the rest, though no hop joins it to the network.", "film's_making": "The film is modelled by 6 cubic and periodic cells of 156 atoms, with no surface and no hydrogen of their own. They're fully oxidised (In at +3, W at +6), so no cation dopes them, and they have no carriers. A learned potential cooled each from a melt, at 30 K/ps from 1,900 to 700 K, at no pressure. Its cations began mixed at random, and cells so small can't show whether they would separate. 1 more of this film's cells was dropped for beginning to crystallise. r²SCAN relaxed the cells to zero pressure, though a cube keeps a shear stress, mostly of 1 to 2 GPa, and aged them: it put a vacancy (neutral, and +2) or a proton at each O, or a hydride beside each metal atom, relaxed, undid that and relaxed again, and kept forms that were over 0.04 eV lower with no O–O or metal–metal bond. A wider search can still find lower ones. A sputtered or ALD film isn't made so, and its structure may differ.", "known_errors": {"sites": "The following tests are of the same methods in amorphous In–Ga–Zn oxides, and not in this film. In six cells of different compositions, r²SCAN's search for the proton went on with more starts at every O and about 70% more hops, which lowered the lowest site in one, by 0.06 eV. An anneal by a learned potential, of 32 ps at up to 900 K, then led to a deeper site in two, by 0.12 and 0.18 eV (9 and 15% of the long-range barrier), or in all six, by up to 0.5, if changes that span the cell count. None of those cells was of lowered density. Some of a site's depth in a hybrid may be a gain of the film's that r²SCAN lacks. The remaining tests were of defects at single sites in such films. Forms in five compositions were relaxed again in cells eight times as large, in r²SCAN at the lower cutoff and with no new search. Some bare vacancies then gave their electrons to the band, and fell by 0.4 to 1.5 eV (30% of r²SCAN's gap or more), so the small cell can hold forms that a film wouldn't. They were all three neutral ones whose filled level lay within 0.3 eV of the conduction edge, three of 13 from there to 0.7, and seven of nine at +1 within 0.6, but none of 13 deeper forms. With electrons kept at the defect, 39 levels moved by 0.05 eV (root mean square; 4% of that gap), and 81 formation energies by 0.06, but 20 others, in which more than five atoms move over 0.5 Å, by 0.18 (15%). At the same structures, 16 r²SCAN levels differed in VASP by 0.04 eV, and 40 formation energies by 0.07 (root mean squares; 3 and 5% of the gap). From each method's conduction edge, 29 levels lay on average 0.57 eV higher in r²SCAN than in the RPA with G₀W₀'s edge, and 0.40 higher in HSE06 (19 and 14% of G₀W₀'s gap). DD-PBE0's and HISS's differed from the RPA's by 2 and 5% of it (root mean squares), though their gaps are 17% wider. Those tests were made before the hydroxyl was searched at −1. With about twice the starts its energy stayed within 0.05 eV at 17 of 24 sites, fell at six, by up to 0.3 eV (about 25% of r²SCAN's gap), and rose at one, by 0.4. A site then also starts from the whole cell's other minima, which lowered about one in eight, by a median of 0.3 eV and up to 1.2. Others may be missed by as much. In cells eight times as large, 20 forms with two electrons trapped beside one H were relaxed again too. Five of the nine whose filled level lay over r²SCAN's conduction edge or within 0.3 eV of it gave them to the band, but none of 11 deeper ones. With their electrons kept, their levels moved by 0.05 eV (root mean square; 3% of r²SCAN's gap). With the hydroxyl, 13 r²SCAN levels differed in VASP by 0.02 eV (2% of the gap), and 11 lay on average 0.57 eV over the RPA's, HSE06's 0.36 over, DD-PBE0's 0.04 under and HISS's 0.06 over (19, 12, 1 and 2% of G₀W₀'s gap). The correction for images puts its whole charge at the H, which by a model of two point charges lowers its level by about 0.02 eV.", "diffusion": "The following tests are of the same methods in amorphous In–Ga–Zn oxides, and not in this film. In six cells of different compositions, r²SCAN's search went on with more starts at every O and about 70% more hops, but within its limits on which minima it pairs. That moved the barrier by at most 0.04 eV (3%), and D at 300 °C by at most 0.4 of a decade. An anneal by a learned potential, of 32 ps at up to 900 K, then led to a deeper site in two, by 0.12 and 0.18 eV (9 and 15% of the barrier, and about a decade in D), or in all six, by up to 0.5, if changes that span the cell count. In 14 cells the lowest site and the two weightiest saddles were converged again in a cell eight times as large, in r²SCAN at the lower cutoff and with no new search. The heights of 27 saddles moved by 0.12 eV (root mean square; 9% of the mean barrier), and by up to 0.3, while 1 didn't converge. None of those cells was of lowered density. Some of a site's depth in a hybrid may be a gain of the film's that r²SCAN lacks. The remaining tests were of single hops in such films. At the full cutoff and with opposite finite differences, 12 hops' r²SCAN prefactors moved by 0.08 of a decade (root mean square; 20%), but the harmonic approximation itself wasn't tested. At the same structures, 31 r²SCAN barriers differed in VASP by 0.05 eV (root mean square; 6%). Against the RPA at the same structures, 36 barriers of defects with H were on average 12% lower in r²SCAN, and 7 to 8% in HSE06 and DD-PBE0, while HISS's scattered by 12%. For 24 of bare vacancies, the root mean square difference was 5% in HSE06 and DD-PBE0, 10% in r²SCAN and 14% in HISS."}, "lab_check": {"sites": "Nothing that this method gives for defects in this film has been checked against measurements. Against six measured amorphous oxides with Sn or Mg, HSE06's gaps were on average 31% too narrow, and HISS's and DD-PBE0's 12 and 15% off (root mean squares). What follows is of the same method in oxides of In, Ga and Zn alone. We found no measured thermodynamic level or formation energy of this defect in an amorphous film, so those and their trends with composition are unchecked. r²SCAN and HSE06 make H a shallow donor in crystalline ZnO, In₂O₃ and β-Ga₂O₃, as H or muonium is observed to be, while DD-PBE0 and HISS put its (+1/−1) level 0.3 eV under β-Ga₂O₃'s conduction edge. In dense amorphous InGaZnO₄ each method makes the lowest H⁺ stabler than the lowest H⁻ up to the conduction edge, in all eight cells, and in HSE06 no neutral atom was stable at any of 58 sites, as measured carriers and muons imply. A hydroxyl beside two trapped electrons, which was searched after that check, is stabler than the cell's lowest H⁺ at the edge in one of them in DD-PBE0 and HISS, and in none in r²SCAN or HSE06. With no bar set, H⁻'s filled level there (at the 50 or so sites where it stood out from the valence band) was on average 27% shallower in HSE06 than a measured state that grows with H but may be OH's, and 3 to 6% deeper in HISS and DD-PBE0. Five of hydrogen's harmonic wavenumbers in crystalline ZnO and In₂O₃ were 5.3% from measured ones in r²SCAN (root mean square, with the stretches' anharmonicity taken out), which just misses our bar of 5%. HSE06's gap of amorphous InGaZnO₄ is 21% under measured ones, and DD-PBE0's and HISS's are 8 to 9% over.", "diffusion": "Nothing that this method gives for defects in this film has been checked against measurements. Against six measured amorphous oxides with Sn or Mg, HSE06's gaps were on average 31% too narrow, and HISS's and DD-PBE0's 12 and 15% off (root mean squares). What follows is of the same method in oxides of In, Ga and Zn alone. For H⁺ in crystalline In₂O₃, HSE06's diffusivity at 450 °C was 6 times the measured one, within our bar of 30 times, but its activation energy was 44% (0.21 eV) too high, which misses our bar of 25%. In amorphous InGaZnO₄, HSE06's diffusivity (a geometric mean of eight cells) was off from four measured ones by a factor of 12 (from the logarithms' root mean square), within the bar of 30, being about 12 times too low at 100 °C and 19 times too high at 400. Its activation energy was 54% (0.44 eV) over the slope through those four, which misses the bar of 25%, and the other methods' were 46 to 68% over. The search was widened after the first comparison, in which HSE06 had a factor of 14 and 61%. The four are from one study, by way of a later paper's figure, of films rich in H whose ratio we took to be 1:1:1, and don't lie on one line: deuterium's slope up to 200 °C is 0.89 eV, and H's from 300 °C is 1.29. In crystalline ZnO, where we set no bar as measured slopes disagree, HSE06's diffusivity at 300 °C was about 85 times two measured ones, which traps may lower. Models of films' anneals and transistors' drift that were built on like calculations have missed their tests against measurements."}, "density_g/cm³": 7.04, "cells": 6, "the level (+1/−1) between a cell's lowest forms, with H⁻ alone at −1, from the conduction edge, in eV": {"cells": 6, "mean": {"r²SCAN": 1.31, "HSE06": 1.2, "DD-PBE0": 0.92, "HISS": 0.85, "HSE06, relaxed": 1.15}, "standard_deviation": {"r²SCAN": 0.16, "HSE06": 0.17, "DD-PBE0": 0.17, "HISS": 0.21, "HSE06, relaxed": 0.17}, "least": {"r²SCAN": 0.99, "HSE06": 0.88, "DD-PBE0": 0.6, "HISS": 0.49, "HSE06, relaxed": 0.83}, "most": {"r²SCAN": 1.42, "HSE06": 1.36, "DD-PBE0": 1.07, "HISS": 1.13, "HSE06, relaxed": 1.32}}, "the level (+1/−1) between a cell's lowest forms, with the lower of H⁻ and a hydroxyl beside two trapped electrons, from the conduction edge, in eV": {"cells": 6, "mean": {"r²SCAN": 0.99, "HSE06": 0.86, "DD-PBE0": 0.58, "HISS": 0.57, "HSE06, relaxed": 0.8}, "standard_deviation": {"r²SCAN": 0.16, "HSE06": 0.16, "DD-PBE0": 0.16, "HISS": 0.18, "HSE06, relaxed": 0.16}, "least": {"r²SCAN": 0.75, "HSE06": 0.63, "DD-PBE0": 0.36, "HISS": 0.36, "HSE06, relaxed": 0.58}, "most": {"r²SCAN": 1.16, "HSE06": 1.0, "DD-PBE0": 0.73, "HISS": 0.76, "HSE06, relaxed": 0.93}, "note": "In 4 of those cells it rests on a trap that is shallow in r²SCAN, and half or more of such forms ionised in a larger cell of an In–Ga–Zn oxide."}, "a cell's lowest formation energy at charge +1, with the Fermi level at the conduction edge, in eV": {"cells": 6, "mean": {"r²SCAN": -1.57, "HSE06": -1.47, "DD-PBE0": -1.2, "HISS": -1.22, "HSE06, relaxed": -1.42}, "standard_deviation": {"r²SCAN": 0.17, "HSE06": 0.17, "DD-PBE0": 0.17, "HISS": 0.21, "HSE06, relaxed": 0.18}, "least": {"r²SCAN": -1.72, "HSE06": -1.58, "DD-PBE0": -1.3, "HISS": -1.4, "HSE06, relaxed": -1.52}, "most": {"r²SCAN": -1.23, "HSE06": -1.12, "DD-PBE0": -0.85, "HISS": -0.81, "HSE06, relaxed": -1.06}}, "a cell's lowest formation energy at charge −1 as H⁻, with the Fermi level at the conduction edge, in eV": {"cells": 6, "mean": {"r²SCAN": 1.05, "HSE06": 0.93, "DD-PBE0": 0.65, "HISS": 0.48, "HSE06, relaxed": 0.87}, "standard_deviation": {"r²SCAN": 0.17, "HSE06": 0.18, "DD-PBE0": 0.17, "HISS": 0.23, "HSE06, relaxed": 0.17}, "least": {"r²SCAN": 0.76, "HSE06": 0.63, "DD-PBE0": 0.35, "HISS": 0.17, "HSE06, relaxed": 0.6}, "most": {"r²SCAN": 1.19, "HSE06": 1.16, "DD-PBE0": 0.87, "HISS": 0.86, "HSE06, relaxed": 1.12}}, "the long-range barrier at charge +1, in eV": {"cells": 6, "mean": {"r²SCAN": 1.32, "HSE06": 1.32, "DD-PBE0": 1.32, "HISS": 1.44, "HSE06, relaxed": 1.31}, "standard_deviation": {"r²SCAN": 0.18, "HSE06": 0.18, "DD-PBE0": 0.17, "HISS": 0.21, "HSE06, relaxed": 0.17}, "least": {"r²SCAN": 1.02, "HSE06": 1.05, "DD-PBE0": 1.06, "HISS": 1.15, "HSE06, relaxed": 1.06}, "most": {"r²SCAN": 1.51, "HSE06": 1.51, "DD-PBE0": 1.51, "HISS": 1.62}}, "D's activation energy from 100 to 400 °C, in eV": {"cells": 6, "mean": {"r²SCAN": 1.22, "HSE06": 1.23, "DD-PBE0": 1.23, "HISS": 1.36, "HSE06, relaxed": 1.22}, "standard_deviation": {"r²SCAN": 0.18, "HSE06": 0.19, "DD-PBE0": 0.19, "HISS": 0.22, "HSE06, relaxed": 0.19}, "least": {"r²SCAN": 0.97, "HSE06": 1.0, "DD-PBE0": 1.0, "HISS": 1.06, "HSE06, relaxed": 0.97}, "most": {"r²SCAN": 1.42, "HISS": 1.56}}, "the formation energy at charge +1 at the top of the lowest way of hops across a cell, with the Fermi level at the conduction edge, in eV": {"cells": 6, "mean": {"r²SCAN": -0.25, "HSE06": -0.16, "DD-PBE0": 0.12, "HISS": 0.21, "HSE06, relaxed": -0.11}, "standard_deviation": {"r²SCAN": 0.11, "HSE06": 0.1, "DD-PBE0": 0.1, "HISS": 0.12, "HSE06, relaxed": 0.11}, "least": {"r²SCAN": -0.42, "HSE06": -0.33, "DD-PBE0": -0.05, "HISS": 0.0, "HSE06, relaxed": -0.29}, "most": {"r²SCAN": -0.12, "HSE06": -0.07, "DD-PBE0": 0.21, "HISS": 0.34, "HSE06, relaxed": 0.01}}, "log10 of D, in cm²/s, at 100 °C": {"cells": 6, "mean": {"r²SCAN": -18.2, "HSE06": -18.2, "DD-PBE0": -18.3, "HISS": -19.7, "HSE06, relaxed": -18.1}, "standard_deviation": {"r²SCAN": 2.3, "HSE06": 2.4, "DD-PBE0": 2.3, "HISS": 2.8, "HSE06, relaxed": 2.4}}, "log10 of D, in cm²/s, at 200 °C": {"cells": 6, "mean": {"r²SCAN": -14.8, "HSE06": -14.7, "DD-PBE0": -14.8, "HISS": -15.8, "HSE06, relaxed": -14.7}, "standard_deviation": {"r²SCAN": 1.8, "HSE06": 1.8, "DD-PBE0": 1.8, "HISS": 2.1, "HSE06, relaxed": 1.9}}, "log10 of D, in cm²/s, at 300 °C": {"cells": 6, "mean": {"r²SCAN": -12.5, "HSE06": -12.4, "DD-PBE0": -12.5, "HISS": -13.3, "HSE06, relaxed": -12.4}, "standard_deviation": {"r²SCAN": 1.4, "HISS": 1.8, "HSE06, relaxed": 1.6}}, "log10 of D, in cm²/s, at 400 °C": {"cells": 6, "mean": {"r²SCAN": -10.9, "HSE06": -10.8, "DD-PBE0": -10.9, "HISS": -11.5, "HSE06, relaxed": -10.8}, "standard_deviation": {"r²SCAN": 1.2, "HSE06": 1.3, "DD-PBE0": 1.3, "HSE06, relaxed": 1.3}}, "log10 of D at the edge, in cm²/s, at 100 °C": {"cells": 6, "mean": {"r²SCAN": -18.2, "HSE06": -18.2, "DD-PBE0": -18.3, "HISS": -19.7, "HSE06, relaxed": -18.1}, "standard_deviation": {"r²SCAN": 2.3, "HSE06": 2.4, "DD-PBE0": 2.3, "HISS": 2.8, "HSE06, relaxed": 2.4}}, "log10 of D at the edge, in cm²/s, at 200 °C": {"cells": 6, "mean": {"r²SCAN": -14.8, "HSE06": -14.7, "DD-PBE0": -14.8, "HISS": -15.8, "HSE06, relaxed": -14.7}, "standard_deviation": {"r²SCAN": 1.8, "HSE06": 1.8, "DD-PBE0": 1.8, "HISS": 2.1, "HSE06, relaxed": 1.9}}, "log10 of D at the edge, in cm²/s, at 300 °C": {"cells": 6, "mean": {"r²SCAN": -12.5, "HSE06": -12.4, "DD-PBE0": -12.5, "HISS": -13.3, "HSE06, relaxed": -12.4}, "standard_deviation": {"r²SCAN": 1.4, "HISS": 1.8, "HSE06, relaxed": 1.6}}, "log10 of D at the edge, in cm²/s, at 400 °C": {"cells": 6, "mean": {"r²SCAN": -10.9, "HSE06": -10.8, "DD-PBE0": -10.9, "HISS": -11.5, "HSE06, relaxed": -10.8}, "standard_deviation": {"r²SCAN": 1.2, "HSE06": 1.3, "DD-PBE0": 1.3, "HSE06, relaxed": 1.3}}, "r²SCAN's_energy_at_charge_+1,_over_its_cell's_mean,_by_the_metals_about_the_O_eV": {"In3": "-0.30, with a standard deviation of 0.29 over the 137 of 139 such O that have a value", "InW": "-0.02, with a standard deviation of 0.39 over the 20 of 26 such O that have a value", "In4": "0.06, with a standard deviation of 0.34 over the 297 of 301 such O that have a value", "In2W": "0.19, with a standard deviation of 0.34 over the 61 of 65 such O that have a value", "In3W": "0.31, with a standard deviation of 0.33 over the 30 of 32 such O that have a value"}}